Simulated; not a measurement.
{"formula": "Cs2MnSnS4", "space_group": "Fddd", "property": "altermagnetism and spin splitting", "method": {"name": "r²SCAN+rVV10", "program": "dft", "known_error": "Its classing of a given order agreed with a second analysis for all 137 antiferromagnets in our tests, so it is as sure as the calculated order and structure."}, "notes": ["These values belong to the calculated collinear order, which may well not be the real one, and another order would have others.", "The values leave out spin–orbit coupling.", "The remaining notes are on the crystal's structure and ground state.", "Without a U, the gap in r²SCAN+rVV10 of a compound with moments on an open d shell can be several times too narrow.", "r²SCAN+rVV10 can choose the wrong magnetic order, or give one to a crystal that really has none."], "values": {"is_altermagnet": false, "largest_spin_moment_within_a_sphere_μB": 4.19}, "structure": {"origin_choice": 2, "cell": {"a": 6.132, "b": 13.853, "c": 24.158}, "sites": [["Cs", "16g", 0.125, 0.125, 0.4457], ["Mn", "8a", 0.125, 0.125, 0.125], ["Sn", "8b", 0.125, 0.125, 0.625], ["S", "32h", 0.1197, 0.2791, 0.9295]], "relaxed_in": "r²SCAN+rVV10", "starting_structure": "a calculated one from the Alexandria database"}, "ground_state": {"method": "r²SCAN+rVV10", "program": "dft", "energy_above_hull_meV_per_atom": 18, "magnetic_order": "antiferromagnetic"}, "notes_on_the_results": {"notes": ["In the calculated order, spins are opposed in all of the Mn–Mn pairs at 6.13 Å and in 1/4 at 7.13 Å. The real crystal's pattern can be another.", "It isn't an altermagnet, since a translation takes one spin's atoms to the other's, which makes the two spins' bands the same at every k-point. None of the orders that were searched is one."]}}